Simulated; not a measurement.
{"formula": "ZnMoN2", "space_group": "P6_3mc", "property": "phonon spectrum", "method": {"name": "harmonic phonons by finite displacements in r²SCAN", "program": "The DFT code for the forces and phonopy 4.13 for the interpolation, with our own scripts for the force constants and sums", "known_error": "In our tests on crystals that r²SCAN makes metals without moments, the entropy at 298 K was typically 2% from the measured one and at worst 13% too low (13 crystals), the highest optical frequency at Γ, without any longitudinal shift, typically 4% and at worst 14% (14), and the zone's boundary wasn't tested."}, "notes": ["The force constants are from frozen waves at 8 distinct wavevectors, on a superlattice that is at least 11 Å across.", "The sums over the modes are given whether or not the crystal survives to each temperature, and leave out anharmonicity and thermal expansion.", "The k-points can move a metal's low modes far: in our tests a denser mesh raised one by half in one metal, and made a large imaginary one real in another.", "An instability that the Fermi surface causes between the calculated wavevectors could be missed, as could a weak one to a uniform strain.", "The Debye temperature is that of a Debye spectrum with the same mean frequency, and can lie far from the usual one, which rests on the sound waves.", "The dispersion's lines are in the reciprocal axes of the conventional cell, and run from Γ up to the wave that doubles the primitive cell. A point with * is interpolated, which is least sure for the lowest branches, and can make a real mode imaginary. Without the LO–TO splitting, its longitudinal modes may be too low at ζ = 0, and any interpolated point is less sure."], "caution": "Some of these results are doubtful; see the notes after them.", "values": {"has_imaginary_modes": false, "highest_frequency_cm-1": 870, "optical_frequencies_at_gamma_cm-1": [57, 57, 88, 88, 92, 92, 229, 292, 358, 485, 485, 497, 497, 558, 558, 564, 564, 650, 679, 857, 870], "frequencies_at_zone_boundary_cm-1": {"A": [40, 40, 40, 40, 90, 90, 90, 90, 135, 135, 348, 348, 491, 491, 491, 491, 561, 561, 561, 561, 676, 676, 867, 867], "M": [104, 105, 180, 181, 206, 243, 245, 251, 270, 305, 361, 364, 509, 511, 521, 522, 533, 535, 576, 580, 618, 623, 795, 796], "L": [104, 104, 181, 181, 219, 219, 248, 248, 293, 293, 362, 362, 510, 510, 521, 521, 534, 534, 578, 578, 621, 621, 796, 796]}, "dispersion_cm-1": {"(ζ, 0, 0)": {"ζ = 0": [0, 0, 0, 57, 57, 88, 88, 92, 92, 229, 292, 358, 485, 485, 497, 497, 558, 558, 564, 564, 650, 679, 857, 870], "ζ = 1/8*": [58, 63, 73, 97, 99, 110, 121, 151, 157, 227, 286, 351, 490, 500, 503, 511, 554, 561, 567, 569, 633, 652, 848, 856], "ζ = 1/4": [87, 89, 126, 137, 146, 171, 183, 236, 237, 260, 293, 337, 499, 516, 525, 536, 542, 554, 569, 582, 602, 612, 826, 827], "ζ = 3/8*": [100, 101, 167, 173, 182, 225, 232, 243, 261, 313, 337, 345, 506, 521, 527, 529, 535, 542, 563, 575, 609, 620, 802, 805], "ζ = 1/2": [104, 105, 180, 181, 206, 243, 245, 251, 270, 305, 361, 364, 509, 511, 521, 522, 533, 535, 576, 580, 618, 623, 795, 796]}, "(ζ, ζ, 0)": {"ζ = 0": [0, 0, 0, 57, 57, 88, 88, 92, 92, 229, 292, 358, 485, 485, 497, 497, 558, 558, 564, 564, 650, 679, 857, 870], "ζ = 1/6*": [100, 101, 144, 145, 152, 204, 214, 240, 245, 279, 304, 331, 508, 516, 533, 539, 544, 555, 560, 579, 595, 605, 817, 817], "ζ = 1/4": [127, 127, 165, 168, 202, 236, 268, 283, 288, 311, 339, 344, 505, 509, 531, 539, 544, 556, 561, 574, 602, 604, 788, 790], "ζ = 1/3*": [143, 143, 164, 164, 228, 228, 283, 283, 327, 327, 347, 347, 493, 493, 540, 540, 555, 564, 566, 566, 599, 604, 778, 778], "ζ = 1/2": [104, 105, 180, 181, 206, 243, 245, 251, 270, 305, 361, 364, 509, 511, 521, 522, 533, 535, 576, 580, 618, 623, 795, 796]}, "(0, 0, ζ)": {"ζ = 0": [0, 0, 0, 57, 57, 88, 88, 92, 92, 229, 292, 358, 485, 485, 497, 497, 558, 558, 564, 564, 650, 679, 857, 870], "ζ = 1/8*": [11, 11, 36, 56, 56, 89, 89, 92, 92, 217, 301, 358, 486, 486, 497, 497, 559, 559, 563, 563, 653, 680, 858, 870], "ζ = 1/4*": [22, 22, 52, 52, 71, 89, 89, 91, 91, 192, 319, 358, 487, 487, 495, 495, 559, 559, 563, 563, 660, 680, 861, 870], "ζ = 3/8*": [32, 32, 47, 47, 89, 89, 91, 91, 104, 164, 336, 355, 489, 489, 493, 493, 560, 560, 562, 562, 669, 680, 864, 869], "ζ = 1/2": [40, 40, 40, 40, 90, 90, 90, 90, 135, 135, 348, 348, 491, 491, 491, 491, 561, 561, 561, 561, 676, 676, 867, 867]}}, "density_of_states": {"bin_width_cm-1": 50, "percent_of_modes": [0, 4, 9, 10, 9, 8, 8, 2, 0, 2, 20, 12, 8, 0, 0, 4, 4, 1]}, "mean_frequency_cm-1": 405, "mean_frequency_by_element_cm-1": {"Zn": 180, "Mo": 295, "N": 572}, "debye_temperature_of_the_mean_frequency_K": 776, "widest_gap_cm-1": 121, "branch_groups": [{"branches": 12, "range_cm-1": [0, 364], "kinetic_energy_percent": {"Zn": 49, "Mo": 44}}, {"branches": 8, "range_cm-1": [485, 582], "kinetic_energy_percent": {"N": 93}}, {"branches": 2, "range_cm-1": [595, 680], "kinetic_energy_percent": {"N": 95}}, {"branches": 2, "range_cm-1": [778, 870], "kinetic_energy_percent": {"N": 94}}], "zero_point_energy_meV_per_atom": 75.2, "vibrational_free_energy_meV_per_atom": {"50 K": 75, "100 K": 74, "200 K": 67, "298 K": 52, "600 K": -25, "1000 K": -181}, "vibrational_entropy_J_per_K_mol_atoms": {"50 K": 0.9, "100 K": 3.8, "200 K": 10.6, "298 K": 16.9, "600 K": 31.3, "1000 K": 43.3}, "isochoric_heat_capacity_J_per_K_mol_atoms": {"50 K": 2.2, "100 K": 6.6, "200 K": 13.6, "298 K": 17.9, "600 K": 22.7, "1000 K": 24.1}, "isochoric_specific_heat_at_298_K_J_per_g_K": 0.378, "mean_on_site_force_constant_N_per_m": {"Zn": 166, "Mo": 578, "N": 285}, "rms_displacement_along_one_axis_at_298_K_Å": {"Zn": 0.08, "Mo": 0.043, "N": 0.059}, "rms_displacement_along_one_axis_at_0_K_Å": {"Zn": 0.042, "Mo": 0.027, "N": 0.048}, "rms_displacement_by_axis_at_298_K_Å": {"Zn": {"c": 0.05, "perpendicular to c": 0.092}, "Mo": {"c": 0.042, "perpendicular to c": 0.043}, "N": {"c": 0.056, "perpendicular to c": 0.061}}}, "structure": {"cell": {"a": 2.915, "c": 11.409}, "sites": [["Zn", "2b", "1/3", "2/3", 0], ["Mo", "2b", "1/3", "2/3", 0.2294], ["N", "2b", "1/3", "2/3", 0.6125], ["N", "2b", "1/3", "2/3", 0.8355]], "relaxed_in": "r²SCAN", "starting_structure": "a calculated one from the Materials Project"}, "ground_state": {"method": "r²SCAN", "program": "dft", "energy_above_hull_meV_per_atom": 8, "magnetic_order": "none"}, "notes_on_the_results": {"notes": ["With so small a gap the electrons are smeared by 0.15 eV, as a metal's are, which can put some of them across it.", "The band gap in r²SCAN is too small for Born charges, so the LO–TO splitting is left out near Γ, and the top of each band of modes may be too low. So may the highest frequency, and any gap between the bands may be too wide or not be real.", "The zone's boundary is listed only where a wave doubles the cell. The softest mode there has 45% of its kinetic energy on Zn, 42% on Mo and 12% on N, and moves the atoms mostly perpendicular to c. Zn moves furthest.", "It's calculated as a metal, without LO–TO splitting, so if the real crystal has a gap, the top of each band of modes may be too low.", "The remaining notes are on the crystal's structure and ground state.", "In r²SCAN, a gap as narrow as this crystal's is often half the real one, or less."]}, "run_times": {"this_property": ["r²SCAN single point (8 atoms, 2,400 k-points): 26 s on 4 vCPUs (AMD EPYC).", "r²SCAN single point, 56 runs: from 30 s (8 atoms, 2,400 k-points) to 3.5 min (32 atoms, 600 k-points) on 16 vCPUs, summing to 1.7 h.", "phonopy, phonon spectrum and thermal properties from given force constants (8 atoms): 1 s on 4 vCPUs (Intel Xeon).", "phonopy, phonon density of states from given force constants (8 atoms): 1 s on 4 vCPUs (AMD EPYC).", "phonopy, phonon dispersion from given force constants (8 atoms): 2 s on 4 vCPUs (AMD EPYC).", "Together these used 28 vCPU-hours."]}}